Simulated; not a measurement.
{"formula": "W2MoSe6", "space_group": "P3m1", "property": "large polarons", "method": {"name": "r²SCAN+rVV10, by Fröhlich's model and Feynman's solution of it, from the band masses, the Born charges and the vibrations at Γ, with the response to a field in r²SCAN", "program": "dft", "known_error": "In our tests on six simple semiconductors and halides, the electrons' coupling lay within 20% of the value that follows from measurements in five (listed by Devreese, arXiv:cond-mat/0004497) and was half of it in CuCl (whose measured phonon we took from memory), and holes, edges of d or f bands and compounds of Pb, Bi or Po weren't tested."}, "notes": ["Spin–orbit coupling is left out. Where an edge is made of the levels of W or Se, other than s levels, it can change that carrier's mass severalfold, and the other values change with the mass.", "Masses are in electron masses, at the polar phonons' energy from each band edge, and α is the Fröhlich coupling. The model leaves out short-range forces, which can trap a carrier whatever its α.", "Here k is in the reciprocal vectors of the cell that is given.", "The remaining notes are on the crystal's structure and ground state.", "The gap in r²SCAN+rVV10 is typically 20 to 30% too narrow, by our tests."], "caution": "Some of these results are doubtful; see the notes after them.", "values": {"electron_frohlich_coupling": null, "electron_polaron_binding_meV": null, "electron_polaron_mass_m_e": null, "hole_frohlich_coupling": 0.026, "hole_polaron_binding_meV": 0.89, "hole_polaron_mass_m_e": 1.1, "mean_longitudinal_polar_phonon_meV": 34}, "structure": {"cell": {"a": 3.301, "c": 20.304}, "sites": [["W", "1a", 0, 0, 0], ["W", "1b", "1/3", "2/3", 0.3237], ["Mo", "1a", 0, 0, 0.6469], ["Se", "1a", 0, 0, 0.2417], ["Se", "1a", 0, 0, 0.4057], ["Se", "1b", "1/3", "2/3", 0.082], ["Se", "1b", "1/3", "2/3", 0.5652], ["Se", "1b", "1/3", "2/3", 0.7286], ["Se", "1b", "1/3", "2/3", 0.918]], "relaxed_in": "r²SCAN+rVV10", "starting_structure": "a calculated one from the Alexandria database"}, "ground_state": {"method": "r²SCAN+rVV10", "program": "dft", "energy_above_hull_meV_per_atom": 11, "magnetic_order": "none"}, "notes_on_the_results": {"notes": ["ε∞ is 11.51 and ε₀ is 11.7, and 1/ε∞ − 1/ε₀, as a mean over directions, is 0.00125. The longitudinal polar modes that screen most lie between 31 and 38 meV.", "Electrons, at a point near k = (0.18, 0.18, 0): the conductivity mass is 0.63, and α uses ⟨√m⟩² = 0.61. Summed over the polar modes, α is 0.02, and with a mean phonon of 34 meV the length √(ħ/2mω) is 13.5 Å. The polaron is bound by 0.67 meV, and its mass is 0.63. None of these numbers for the electrons counts as a value, since in r²SCAN+rVV10 another valley at a point near k = (0.33, 0.33, 0.06), or a flat stretch of the band, lies within 0.05 eV of their edge, and the model leaves that out.", "Holes, at A: the conductivity mass is 1.1, and α uses ⟨√m⟩² = 1.1. Summed over the polar modes, α is 0.03, and with a mean phonon of 34 meV the length √(ħ/2mω) is 10.2 Å. The polaron is bound by 0.89 meV, and its mass is 1.1.", "Each band within 0.12 eV of an edge is calculated out to 0.4 Å⁻¹ from it, and interpolated smoothly between the calculated directions. The conductivity mass is from the carriers' mean squared speed in those bands, by Boltzmann's weights. Their kT is set to two fifths of the phonons' energy, so that a parabolic band's current would be carried at that energy.", "For the coupling and the range of masses, a band is taken as a parabola in each direction, which understates α and the polaron's mass where it flattens further out. Where it doesn't reach the phonons' energy, the parabola is fitted where it comes nearest to that, and is rough. In the coupling, a split-off band counts by its Boltzmann factor at 300 K, or is left out if it's over 0.04 eV away and flat in some direction. A polaron's mass is the conductivity mass times the factor that Feynman's whole solution gives for the ellipsoid that best fits its band.", "The lowest vibration at Γ, at 5 cm⁻¹, is too near zero to tell whether the crystal would distort.", "In this method a strain lowers the structure's energy, so it is mechanically unstable, and these values are for it undistorted.", "With so narrow a calculated gap, ε∞ and a light band's mass can be far off, and the polarons' values with them.", "The remaining notes are on the crystal's structure and ground state.", "The crystal lies 11 meV per atom above another structure of this formula, one from our own calculations in space group Cmcm."]}, "run_times": {"this_property": ["r²SCAN+rVV10 finite-difference Γ-point phonons with their ground state (9 atoms, 144 k-points): 47 s on 16 vCPUs (AMD EPYC).", "r²SCAN DFPT permittivity and Born charges with their ground state (9 atoms, 144 k-points, further k-points of its own for the field's response): 27 s on 16 vCPUs (AMD EPYC).", "r²SCAN+rVV10 single point with band energies (9 atoms, 98 k-points, bands at 197 k-points): 8 s on 16 vCPUs (AMD EPYC).", "r²SCAN+rVV10 single point with band energies, 3 runs (9 atoms, 98 k-points): from 16 s (bands at 5 k-points) to 38 s (bands at 56 k-points) on 4 vCPUs (Intel Xeon), summing to 72 s.", "r²SCAN+rVV10 single point with band energies (9 atoms, 98 k-points, bands at 9 k-points): 38 s on 4 vCPUs (Intel Xeon).", "Together these used 29 vCPU-minutes."]}}